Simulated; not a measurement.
{"formula": "Yb2W2C3", "space_group": "C2/m", "property": "orbital make-up of the electronic states", "method": {"name": "r²SCAN, with Löwdin's projections of the states", "program": "our DFT code", "known_error": "In our tests on 61 crystals, our DFT code and VASP agreed within 0.05 eV on a centre and 1 point on a share nine times in ten, but another choice of orbitals often changes a share by 10 to 60% of itself, and typically moves a centre by 0.1 eV, or by 0.3 for an early metal's d and 0.7 for a metal's p."}, "notes": ["Our DFT code projects the states on free atoms' orbitals, made orthogonal by Löwdin's method, and our own script averages over energy, so counts and shares are approximate.", "A shell's centre is the mean energy of the middle 80% of its filled states, over all its element's atoms, and its marks are the means around their 10% and 90% points. Its count includes its share of the bonds, so a formally empty shell has one too.", "Energies are from the Fermi level, and states are counted down to −12 eV, or −17 for Yb 5d, W 5d and C 2p. A shell may have gaps between its marks, so its centre is a mean and needn't be a level. Weight in a distant band can pull a mark far out, and the centre too.", "Densities of states are of both spins, and are converged to about 5%, except beside narrow peaks and in dips. Those at the Fermi level are averaged over about 0.1 eV, so beside a steep edge they take in its tail.", "The rest of the states lies in shells that aren't named, such as most elements' outer s, or in no orbital, as between the atoms. Most metals' empty p shells aren't projected on, so their neighbours' counts and shares take in part of that weight.", "The d shell of Yb is wide enough to take in part of the neighbours' states, so its weight in the filled states and at the Fermi level can be too high.", "These states are calculated without spin–orbit coupling, which would split W 5d and Yb 4f.", "The remaining notes are on the crystal's structure and ground state.", "r²SCAN binds trivalent Yb too weakly, by about 0.6 eV for each Yb atom beyond its usual error, and divalent YbCl₂ by 0.4, in our tests against measurement. It also puts Yb's filled 4f levels too high, which narrows the gap of a compound of divalent Yb or closes it."], "caution": "The crystal's structure or ground state is in some doubt; see the notes after the results.", "structure": {"cell": {"a": 11.174, "b": 3.397, "c": 5.654, "beta": 107.08}, "sites": [["Yb", "4i", 0.3884, 0, 0.6759], ["W", "4i", 0.1509, 0, 0.8736], ["C", "2a", 0, 0, 0], ["C", "4i", 0.2765, 0, 0.2397]], "relaxed_in": "r²SCAN", "starting_structure": "a guess, made by putting other elements into another crystal's structure, and relaxing or resizing it with learned potentials"}, "values": {"filled_shells": {"Yb 5d": {"electrons_per_atom": 1.9, "centre_eV": null, "lower_mark_eV": null, "upper_mark_eV": -0.5}, "Yb 4f": {"electrons_per_atom": 13.5, "centre_eV": -0.72, "lower_mark_eV": -1.2, "upper_mark_eV": -0.3}, "W 5d": {"electrons_per_atom": 4.7, "centre_eV": -3.57, "lower_mark_eV": null, "upper_mark_eV": -0.7}, "C 2p": {"electrons_per_atom": 3.2, "centre_eV": -3.8, "lower_mark_eV": -5.7, "upper_mark_eV": -1.6}}, "states_at_the_fermi_level_per_eV_per_atom": 1.03, "mean_states_per_eV_per_atom_in_ranges_from_the_fermi_level": {"−1.5 to 0 eV": 2.98, "−0.3 to 0 eV": 1.36, "0 to 0.3 eV": 0.5, "0 to 1.5 eV": 0.41}, "shares_at_the_fermi_level_percent": {"Yb 4f": 79, "W 5d": 9, "Yb 5d": 6, "C 2p": 4, "the rest": 2}, "states_at_the_fermi_level_per_eV_per_atom_of_its_element": {"Yb 5d": 0.22, "Yb 4f": 2.84, "W 5d": 0.34, "C 2p": 0.1}}, "ground_state": {"method": "r²SCAN", "program": "our DFT code", "energy_above_hull_meV_per_atom": 0, "magnetic_order": "ferromagnetic", "kind_of_order_is_decided_in_this_method": false}, "notes_on_the_results": {"notes": ["Part of Yb 5d lies far down, among the s bands, which pull its lower mark down to −11.3 eV, and can pull its centre too, which comes out at −3.82 eV, so neither is given as a value.", "Part of W 5d lies far down, among the s bands, which pull its lower mark down to −8.5 eV, so that isn't given as a value.", "Within 1.5 eV of the Fermi level the density of states, per eV and atom and averaged over about 0.1 eV, is highest (6.96) at −0.85 eV. It stays above half of that from −0.97 to −0.63 eV. Within 1.5 eV of the Fermi level it is lowest (0.26) at +0.35 eV.", "The remaining notes are on the crystal's structure and ground state.", "The magnetic order is undecided, since the lowest states are too close to rank with confidence. DFT often gives a metal weak moments that the real one lacks, so this one's may not be real.", "Spin–orbit coupling takes the ground state's density of states at the Fermi level from 1.03 to 1.62 per eV per atom. So large a change may come from a sharp peak, and is then unreliable.", "Spin–orbit coupling takes the ground state's largest spin moment from 0.37 to 0.23 μB."]}, "run_times": {"this_property": ["Our DFT code, r²SCAN single point with density of states (7 atoms, 847 k-points, 4,800-point k-mesh for the density of states, spin-polarised): 3.5 min on 16 vCPUs (Intel Xeon)."]}}